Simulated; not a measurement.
{"fragment": "SiCl4", "formula": "SiCl4", "face": "tetragonal MoSi₂(112)", "about": "Part of a network of reactions for the thermal atomic layer deposition of MoSi2 on itself. The slab was cut from the crystal at rev-vdW-DF2's lattice (a = 3.215, c = 7.867 Å), and is 8.3 Å thick, with its lowest 57% of atoms held and Si outermost. In rev-vdW-DF2 it had the lowest surface energy of 19 endings of 9 low-index faces that aren't polar, each in its smallest cell, at chemical potentials midway between those of the film's equilibria with its two neighbouring solids. In rev-vdW-DF2's tests of this slab with Cl, CO and an adatom, a finer k-mesh than the energies' moved an energy of adsorption by up to 0.02 eV (1.8%), a wider cell (where the site was the same) by 0.03 eV (2.3%), and more held layers by 0.09 eV (7.4%), where the percentages are of those energies' mean size. Its outer atoms shift off their symmetric places, in patterns that lie within 0.02 eV a cell of one another. The film is taken to be this form of the crystal, though it may grow in another, or be amorphous.", "method": "Plane-wave PAW DFT. rev-vdW-DF2 made the structures and vibrations, from starts that learned potentials proposed, and r²SCAN+rVV10, optB88-vdW and RPBE are single points on those structures. optB88-vdW is close kin to rev-vdW-DF2, so their agreement shows little, and RPBE has no dispersion, so it binds large fragments too weakly. A star marks what is adsorbed. Each fragment is alone in its cell on a clean face, where a film that grows is crowded and rough. Energies are electronic, with no zero-point energy unless they say so. The slab is Mo24Si60, with its lowest 48 atoms held, in a cell of 1.24 nm² by 27.5 Å, with a dipole correction. Its k-mesh is 2×2 shifted for structures and 3×3 for energies, which are extrapolated from a Gaussian smearing of 0.2 eV. Each energy had a search for lower electronic states. rev-vdW-DF2's also tested for a magnet, and the other methods have spin only where it found one. Free molecules and solids were relaxed in rev-vdW-DF2 too, in cells and meshes of their own, and each method has one cutoff for them and the slab. Atoms count as bonded within 1.22 times the sum of their covalent radii plus 0.1 Å, and hollows of different stacking aren't told apart. Wavenumbers are with the slab held still, so by the reduced mass the stretch of a bond to one of its atoms is too low, by up to about half where that atom is much the lighter.", "search": "The learned potential PET-MAD relaxed 112 starts, which were made by bringing the free molecule down onto the face, so a form that lies behind a barrier isn't among them. It then tried 96 changes to the lowest. Another learned potential relaxed 144 more starts. DFT relaxed 5 of the proposed structures.", "known_errors": ["Against 9 binding energies of H, O and small molecules on Ru, Rh and Ir, derived from measurements, the mean absolute error was 0.33 eV (29% of the mean size) in rev-vdW-DF2, 0.49 (43%) in r²SCAN+rVV10, 0.33 (29%) in optB88-vdW and 0.29 (25%) in RPBE. In rev-vdW-DF2, all of them were too strong. RPBE's error is mostly that of NH₃ and two alkanes, which it binds too weakly or not at all. In rev-vdW-DF2, 7 differences between them of over 0.2 eV (0.61 on average) were 25% off, and 100% had the right sign. So rev-vdW-DF2 missed our pass mark (0.2 eV and 25%, with differences under 50% off and 85% right in sign). Trends between faces are barely tested. No measured case had a halogen, a precursor or a large ligand, or was on Mo or a compound.", "A random 75 early fragments were searched again, about three times as hard and from another seed. In rev-vdW-DF2 that found a state over 0.1 eV lower (3% of a mean formation energy) in 6 of them, by at most 0.8 eV. The larger ones among them had had about 50 to 65 starts on PET-MAD, where later ones have 112."], "adsorption_energy_eV": {"reaction": "SiCl4(g) → SiCl4*", "rev-vdW-DF2": -0.41, "r²SCAN+rVV10": -0.42, "optB88-vdW": -0.52, "RPBE": 0.23, "range": "0.75 eV, 190% of their mean size (0.11 eV without RPBE)", "signs": "differ, but only by RPBE's"}, "formation_energy_eV": {"reaction": "4 HCl(g) + SiH4(g) → SiCl4* + 4 H2(g)", "rev-vdW-DF2": -3.56, "r²SCAN+rVV10": -3.75, "optB88-vdW": -3.77, "RPBE": -2.52, "range": "1.25 eV, 37% of their mean size (0.21 eV without RPBE)", "signs": "agree"}, "desorption": {"about": "Whole, by detailed balance with an ideal gas, assuming that every collision sticks with no barrier, on 15 sites a nm². It may react sooner. The adsorbate's atoms vibrate harmonically on a rigid slab, with imaginary modes and those under 50 cm⁻¹ raised to that, which understates the entropy of what is loosely bound.", "°C": [200, 300, 400], "rev-vdW-DF2_zero_point_change_on_adsorbing_eV": 0.02, "free_energy_of_adsorption_at_10_Pa_eV": {"rev-vdW-DF2": [0.77, 1.0, 1.22], "r²SCAN+rVV10": [0.75, 0.98, 1.21], "optB88-vdW": [0.66, 0.89, 1.12]}, "log10_rate_constant_per_s": {"rev-vdW-DF2": [12.0, 12.5, 12.9], "r²SCAN+rVV10": [11.8, 12.4, 12.8], "optB88-vdW": [10.8, 11.6, 12.1], "range": [1.2, 0.9, 0.8]}, "unbound_at_this_structure_or_too_weakly_bound_for_a_rate_in": ["RPBE"]}, "in_rev-vdW-DF2": {"bonded": "no bond to the slab", "bonds_to_the_slab_Å": "none, and the nearest contact is 3.68 Å", "own_bonds_Å": {"Cl1–Si2": 2.04, "Si2–Cl3": 2.03, "Si2–Cl4": 2.04, "Si2–Cl5": 2.04}, "bader_charge_e": -0.04, "bader_charges_e": {"Cl1": -0.73, "Si2": 2.86, "Cl3": -0.72, "Cl4": -0.73, "Cl5": -0.73}, "work_function_eV": {"clean": 4.58, "with_it": 4.49}, "largest_move_of_a_slab_atom_Å": 0.03, "wavenumbers_cm-1": "1 15 17 31 34 36 139 140 205 206 207 394 577 579 594", "structure_Å": "Cl1 0.00 0.00 3.34; Si2 -1.30 1.51 3.77; Cl3 -1.56 1.63 5.78; Cl4 -0.53 3.27 3.08; Cl5 -3.09 1.16 2.87"}, "run_times": ["a search for a fragment's poses with the learned potential PET-MAD (89 atoms): 481 s on 16 vCPUs (AMD EPYC).", "relaxations with a learned potential, and not DFT (89 atoms): 11 s on one shared H100.", "rev-vdW-DF2 relaxation of a slab, 6 runs (84 to 89 atoms): 23 to 245 s each on 16 vCPUs (AMD EPYC).", "rev-vdW-DF2 single point on a slab, with a search for lower electronic states, 3 runs (84 to 89 atoms): 18 to 275 s each on 16 vCPUs (AMD EPYC).", "r²SCAN+rVV10 single point on a slab, with a search for lower electronic states, 2 runs (84 to 89 atoms): 123 to 139 s each on 16 vCPUs (AMD EPYC).", "optB88-vdW single point on a slab, with a search for lower electronic states, 2 runs (84 to 89 atoms): 34 to 49 s each on 16 vCPUs (AMD EPYC).", "RPBE single point on a slab, with a search for lower electronic states, 2 runs (84 to 89 atoms): 23 to 31 s each on 16 vCPUs (AMD EPYC).", "rev-vdW-DF2 force constants of an adsorbate by finite differences in the DFT code (89 atoms): 430 s on 16 vCPUs (AMD EPYC)."]}